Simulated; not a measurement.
{"formula": "CaIr4Bi12", "space_group": "Im-3", "property": "Mössbauer parameters", "of": {"nucleus": "193Ir"}, "method": {"name": "r²SCAN+rVV10", "program": "dft", "known_error": "These runs use's own PAW data, which differ from the ground state's."}, "notes": ["Spin–orbit coupling is left out, which can move the gradients at and beside Ir and Bi. In our tests it moved some heavy elements' by next to nothing, and Bi's in Bi₂Se₃ by over half."], "structure": {"cell": {"a": 9.752}, "sites": [["Ca", "2a", 0, 0, 0], ["Ir", "8c", 0.25, 0.25, 0.25], ["Bi", "24g", 0, 0.1574, 0.335]], "relaxed_in": "r²SCAN+rVV10", "starting_structure": "a calculated one from the Alexandria database"}, "values": {"sites": {"Ir": {"isomer_shift_mm_per_s": -0.66, "quadrupole_splitting_mm_per_s": 0.17, "Vzz_1e21_V_per_m2": 1.08, "asymmetry": 0, "Vzz_axis": "along ⟨111⟩"}}}, "ground_state": {"method": "r²SCAN+rVV10", "program": "dft", "energy_above_hull_meV_per_atom": 21, "magnetic_order": "none"}, "notes_on_the_results": {"notes": ["The parameters are for atoms at rest. Velocities are for the γ ray of 73 keV. The splitting has the sign of eQVzz, for the ground level's tabulated quadrupole moment Q of +751 mb (Stone, IAEA, INDC(NDS)-0833, 2021).", "By Löwdin's projections in the DFT code, Ir's d orbitals hold 8.21 electrons, and dxy + dx²−y² − (dxz + dyz)/2 − dz² is −0.02, with z along the axis of Vzz. These counts move charge from anions to cations, so they compare only between sites with like neighbours, and to about 0.03 electron. A positive imbalance makes Vzz more positive, but uneven p orbitals, which aren't counted, often outweigh it.", "The isomer shift is against Ir metal, from the density at the nucleus by a straight line that is fitted to the measured shifts of 7 sites. So few sites make the known error itself unsure, and five of them are complex ions, which we calculated in salts of our own choice."]}, "run_times": {"this_property": ["r²SCAN+rVV10 single point with electric field gradients (17 atoms, 8×8×8 k-mesh): 4.5 min on 4 vCPUs (Intel Xeon).", "r²SCAN+rVV10 single point with electric field gradients on a coarser k-mesh as a check (17 atoms, 6×6×6 k-mesh): 33 s on 4 vCPUs (Intel Xeon).", "r²SCAN+rVV10 single point (17 atoms, 6×6×6 k-mesh): 20 s on 16 vCPUs (AMD EPYC).", "Together these used 25 vCPU-minutes."]}}